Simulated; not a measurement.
{"formula": "La3ScZn4", "space_group": "P4/mmm", "property": "optical response and colour of a metal", "method": {"name": "r²SCAN", "program": "dft", "known_error": "In our tests on 21 metals, its reflectance near 633 nm missed the measured one by 4 percentage points in the median, but by 19 to 28 in copper, TiN and AuAl₂, and in an earlier test by 38 in VN."}, "notes": ["The spectrum is that of independent particles, without local fields or spin–orbit coupling. The free electrons' damping isn't calculated, but taken as 0.1 eV. The transitions between bands are smeared by 0.1 eV, and their lifetimes, which would smooth peaks and dips, are left out.", "A reflectance is a flat surface's at normal incidence, and the colour is that of its mirror reflection in daylight. They and ε are means over polarisations. The film is free-standing and has that mean ε, and the sunlight is AM1.5G. The sphere is far smaller than the wavelength, and a value for a range is a mean over photon energy. The dip is the lowest clear local minimum from 390 to 750 nm, and its place is only rough.", "These are the figures of the magnetic order that is given, and can change much with that order. The plasma energy and colour can be far off if the moments are false. r²SCAN misplaces the f levels of La, so the transitions from or to them are unreliable.", "The lowest plasmon is taken as the first energy at which ε₁ rises through zero with an ε₂ under 2, or under 5 if that zero is sharp. The strongest peak of energy loss can lie far higher. Over 8 eV ε₁ often grazes zero, so the plasmon can be many eV wide, and another zero could have counted. Its energy hasn't been tested against measurement."], "caution": "The crystal's structure or ground state is in some doubt; see the notes after the results.", "structure": {"cell": {"a": 3.599, "c": 14.976}, "sites": [["La", "1a", 0, 0, 0], ["La", "2g", 0, 0, 0.2647], ["Sc", "1b", 0, 0, 0.5], ["Zn", "2h", 0.5, 0.5, 0.1311], ["Zn", "2h", 0.5, 0.5, 0.4059]], "relaxed_in": "r²SCAN", "starting_structure": "a calculated one from the Alexandria database"}, "values": {"unscreened_plasma_energy_of_free_electrons_eV": 3.32, "least_unscreened_plasma_energy_over_polarisations_eV": 1.9, "polarisation_of_plasmon_and_onset": "across c", "lowest_plasmon_eV": 12.0, "interband_onset_eV": null, "reflectance_percent": {"450 nm": 63, "550 nm": 58, "633 nm": 61, "650 nm": 61}, "permittivity_at_633_nm": {"ε1": -6.6, "ε2": 19}, "dip_in_reflectance": {"wavelength_nm": 550, "reflectance_percent": 58}, "interband_ε2": {"0.5 eV": 73, "0.75 eV": 50, "1 eV": 40, "1.25 eV": 36, "1.5 eV": 29, "2 eV": 19, "3 eV": 8.4, "5 eV": 6.6}, "plasmonic_quality_−ε1/ε2_at_633_nm": 0.35, "colour_CIELAB": {"L*": 81, "a*": 2, "b*": -3, "C*": 3}, "sunlight_absorbed_by_an_opaque_piece_percent": 36, "daylight_through_a_10_nm_film_percent": 24, "width_of_hyperbolic_range_eV": 0.0, "absorption_of_a_small_sphere_in_water_um2_per_um3": {"400 to 700 nm": 19, "700 to 1350 nm": 4.6}, "mean_interband_ε2_from_800_to_2500_nm": 43}, "ground_state": {"method": "r²SCAN", "program": "dft", "energy_above_hull_meV_per_atom": 33, "magnetic_order": "ferromagnetic", "kind_of_order_is_decided_in_this_method": false}, "notes_on_the_results": {"notes": ["The free electrons' plasma energy is 3.32 eV (3.8 across c and 1.9 along c). The plasmon is given for light polarised across c, where the crystal conducts best. That polarisation's ε₁ first rises through zero at 0.92 eV, but with an ε₂ of 38 that is too damped to count as a plasmon. The lowest zero that is sharp, or has little loss, is the plasmon at 12.00 eV.", "For light polarised across c, the ε₂ of the transitions between bands is already over 1 at 0.3 eV, the lowest energy that is looked at, so no onset is given. A clear window, in which it stays under 1 just above the plasmon, is looked for only where the plasmon lies under 5 eV.", "The absorption of a small sphere of it in water has no strong, clear peak between 0.5 and 5 eV, but rises to 72 μm² per μm³ by 5 eV. The sphere's plasmon needs ε₁ near −3.5 and a small ε₂.", "From 0.3 eV, the lowest energy that is looked at, to 0.53 eV, ε₁ is negative for one polarisation and positive for another, and that is the widest of several such stretches. But to count as hyperbolic it has to be larger in size than ε₂ in both, and no such range is 0.05 eV wide. Within that stretch it comes nearest at 0.32 eV, where ε is −124 + 132i across c and 60 + 115i along c.", "The remaining notes are on the crystal's structure and ground state.", "The magnetic order is undecided, since the lowest states are too close to rank with confidence. DFT often gives a metal weak moments that the real one lacks, so this one's may not be real."]}, "run_times": {"this_property": ["r²SCAN single point with independent-particle optics (8 atoms, 484 k-points, 242-point k-mesh for the optics, 145 bands, k·p interpolation between the k-points, spin-polarised): 3.7 min on 4 vCPUs (AMD EPYC)."]}}